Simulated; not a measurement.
{"formula": "LuNiO3", "space_group": "P2_1/c", "property": "electric field gradients and quadrupole couplings", "method": {"name": "r²SCAN+U (U = 2.4 eV on Ni)", "program": "our DFT code", "known_error": "In our tests on 74 crystals, none a known magnet or with a U, 83 quadrupole couplings lay typically 10% from the measured ones, but small ones can be far off, and in four salts with nearly degenerate d orbitals Fe's Mössbauer splittings were mostly 1.6 to 3 times too large."}, "notes": ["The gradients are for atoms at rest. Vzz is the tensor's principal value of largest size. A coupling is the size of eQVzz/h, for the isotope's tabulated quadrupole moment Q (Stone, IAEA, INDC(NDS)-0833, 2021). A site's number counts its element's sites in the structure's order.", "Spin–orbit coupling is left out, which can move the gradients at and beside Lu. In our tests it moved some heavy elements' by next to nothing, and Bi's in Bi₂Se₃ by over half.", "The gradients are those of the magnetic state, whose order, uneven filling of the orbitals or slight distortion can give a site a gradient or an asymmetry that the structure's symmetry forbids. Where it makes a site's atoms differ, the largest is given. An NQR line leaves out the hyperfine field of that order, which would split it.", "The remaining notes are on the crystal's structure and ground state.", "The measured crystal that matches it was made under high pressure, and may be only metastable at normal pressure.", "In our tests on oxides of divalent Mn or Ni, the gap in r²SCAN with a U was mostly too narrow, by up to 1.8 eV.", "r²SCAN+U can choose the wrong magnetic order, or give one to a crystal that really has none."], "caution": "Some of these results are doubtful; see the notes after them.", "values": {"sites": {"Lu": {"Vzz_1e21_V_per_m2": -17.0, "asymmetry": 0.44, "isotope": "175Lu", "quadrupole_coupling_size_MHz": 1431, "highest_NQR_line_MHz": 300}, "Ni1": {"Vzz_1e21_V_per_m2": -1.7, "asymmetry": 0.72, "isotope": "61Ni", "quadrupole_coupling_size_MHz": 6.65, "highest_NQR_line_MHz": 3.6}, "Ni2": {"Vzz_1e21_V_per_m2": 1.23, "asymmetry": 0.5, "isotope": "61Ni", "quadrupole_coupling_size_MHz": 4.82, "highest_NQR_line_MHz": 2.51}, "O1": {"Vzz_1e21_V_per_m2": 11.2, "asymmetry": 0.06, "Vzz_axis": "towards a neighbouring Ni", "isotope": "17O", "quadrupole_coupling_size_MHz": 6.94, "highest_NQR_line_MHz": 2.08}, "O2": {"Vzz_1e21_V_per_m2": 11.6, "asymmetry": 0.06, "Vzz_axis": "towards a neighbouring Ni", "isotope": "17O", "quadrupole_coupling_size_MHz": 7.15, "highest_NQR_line_MHz": 2.14}, "O3": {"Vzz_1e21_V_per_m2": 11.2, "asymmetry": 0.27, "Vzz_axis": "towards a neighbouring Ni", "isotope": "17O", "quadrupole_coupling_size_MHz": 6.94, "highest_NQR_line_MHz": 2.05}}}, "structure": {"cell": {"a": 5.107, "b": 5.483, "c": 8.932, "beta": 124.67}, "sites": [["Lu", "4e", 0.2272, 0.0776, 0.7494], ["Ni", "2a", 0, 0, 0], ["Ni", "2d", 0.5, 0, 0.5], ["O", "4e", 0.143, 0.187, 0.4458], ["O", "4e", 0.2604, 0.7028, 0.4422], ["O", "4e", 0.3696, 0.0373, 0.2567]], "relaxed_in": "r²SCAN+U (U = 2.4 eV on Ni)", "starting_structure": "a measured one from the Crystallography Open Database"}, "ground_state": {"method": "r²SCAN+U", "program": "our DFT code", "energy_above_hull_meV_per_atom": 0, "magnetic_order": "ferromagnetic"}, "notes_on_the_results": {"notes": ["By Löwdin's projections, O1's p orbital along the axis of Vzz holds 1.51 electrons, and the two across it 1.75 each on average; O2's p orbital along the axis of Vzz holds 1.50 electrons, and the two across it 1.76 each on average; O3's p orbital along the axis of Vzz holds 1.51 electrons, and the two across it 1.75 each on average. These counts move charge from anions to cations, so they compare only between sites with like neighbours, and to about 0.03 electron. They can explain a change of tens of percent in a gradient, but no smaller one.", "The gradient at Ni1 and Ni2 is less sure than the known error says. In our repeats of gradients over 0.3 × 10²¹ V/m² that passed our other checks, our DFT code's and VASP's sizes differed by over a quarter at 17 of 48 sites of Ni and 12 of 44 of Ir, against 4% of all others.", "The remaining notes are on the crystal's structure and ground state.", "The electrons with a U may settle in several states, and this is the lowest that a search found in this cell."]}, "run_times": {"this_property": ["Our DFT code, r²SCAN+U single point with electric field gradients (20 atoms, 192 k-points, spin-polarised): 37 s on 16 vCPUs (AMD EPYC).", "Our DFT code, r²SCAN+U single point (20 atoms, 192 k-points, spin-polarised): 1.9 min on 16 vCPUs (Intel Xeon).", "Together these used 40 vCPU-minutes."]}}